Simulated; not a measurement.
{"step": "Ru(dmpd)2* + O* → Ru(CH3C(CH)CHC(CH2)CH3)(dmpd)* + OH*", "covered_by": "O*, 8 in the cell, or 5.0 a nm²", "abbreviations": {"dmpd": "2,4-dimethylpentadienyl, C7H11"}, "face": "Ru(0001)", "about": "Part of a network of reactions for the thermal atomic layer deposition of Ru on itself. The slab was cut from the crystal at rev-vdW-DF2's lattice (a = 2.711, c = 4.276 Å), and is 6.4 Å thick, with its lowest 50% of atoms held. In rev-vdW-DF2's tests of this slab with Cl, CO and an adatom, a finer k-mesh than the energies' moved an energy of adsorption by up to 0.01 eV (0.5%), a wider cell (where the site was the same) by 0.01 eV (0.6%), and more held layers by 0.07 eV (3.3%), where the percentages are of those energies' mean size.", "method": "Plane-wave PAW DFT in our DFT code. rev-vdW-DF2 made the structures and vibrations, from starts that learned potentials proposed, and r²SCAN+rVV10, optB88-vdW and RPBE are single points on those structures. optB88-vdW is close kin to rev-vdW-DF2, so their agreement shows little. RPBE has no dispersion, so it binds large fragments too weakly, to the slab and to each other. A star marks what is adsorbed. Energies are electronic, with no zero-point energy unless they say so. PET-MAD ran with D3 dispersion. The slab is Ru100, with its lowest 50 atoms held, in a cell of 1.59 nm² by 27.5 Å, with a dipole correction. Its k-mesh is 2×2 shifted for structures and 3×3 shifted for energies, which are extrapolated from a Gaussian smearing of 0.2 eV. Each energy had a search for lower electronic states. rev-vdW-DF2's also tested for a magnet, and the other methods have spin only where it found one. In a bond or a structure the slab's atoms are marked (s) and the layer's (l), and z is from the slab's highest atom under the layer alone. Atoms count as bonded within 1.22 times the sum of their covalent radii plus 0.1 Å, and hollows of different stacking aren't told apart. Wavenumbers are with the slab held still, so by the reduced mass the stretch of a bond to one of its atoms is too low, by up to about half where that atom is much the lighter. The layer is held still too, so the stretch of a heavy atom's bond to one of its light atoms can be several times too low. The layer's copies are spectators, and whatever the equation names is added to them. Every structure has that same count, which stay whole on the slab but are arranged anew, and its energy is taken against the layer alone, as its own search arranged it, which needn't be the lowest way. What is added can squeeze the spectators into the rest of a small cell, which can cost more than on a wide face at this coverage. Only a metal atom that is added, bare or in a complex, may bond to spectators, and not if one of its ligands is their like. Any other bond to one counts as another species, and so as another step. Whether such a layer would form, or last at a process's temperature, isn't tested here. Each reactant and product is at its lowest found, in a cell of its own with the whole layer. But Ru(dmpd)2* was sought by landing the free molecule, so a lower form may lie behind a barrier. A path may pass through such a form, and the values still count from the given one.", "the_layer_alone_in_rev-vdW-DF2": {"copies_by_their_bonds": {"O to 3 Ru": 8}}, "search": "The learned potential PET-MAD began 18 scans and 40 guesses with the bonds half made, tried tops in 64 further arrangements of the spectators, and refined the lowest. A further search put DFT's top on the clean face among the spectators. DFT tried only the lowest few paths, and a lower one may exist. Moves between sites, of the spectators too, are taken to be faster than the step.", "known_errors": ["Against 15 barriers of small molecules on Ru, Rh, Ir and NiAl, derived from measurements (three are those of functionals that match molecular beams, one of them RPBE), the mean absolute error was 0.41 eV (46% of the mean size) in rev-vdW-DF2, 0.50 (55%) in r²SCAN+rVV10, 0.35 (39%) in optB88-vdW and 0.16 (18%) in RPBE. On average rev-vdW-DF2 put the 7 from the gas 0.56 eV (77%) too low, the 5 splittings on the surface 0.29 eV (31%) too low and the 3 recombinations 0.28 eV (22%) too high. In rev-vdW-DF2, 29 differences between them of over 0.2 eV (0.87 on average) were 58% off, and 86% had the right sign. So rev-vdW-DF2 missed our pass mark (0.2 eV and 25%, with differences under 50% off and 85% right in sign). RPBE met it. Trends between faces are barely tested. No measured case had a halogen, a precursor or a large ligand, or was on Mo or a silicide.", "In all 26 whole reactions that were checked against tabulated enthalpies (of metal halides, carbonyls and RuO₄), all four methods put the way from the gaseous precursor to the film too far uphill, by a mean 1.6 to 1.9 eV a molecule (47% to 57% of the mean size). Their spread doesn't show this error, and how it's shared among the steps is unknown.", "That check is of clean faces. Among spectators only two values were checked, water's binding among O on Ru and CO's barrier to burning among O on Rh (with 0.44 of a layer, against the measured 0.5), and the mean absolute error was 0.18 eV (20% of the mean size) in rev-vdW-DF2, 0.33 (37%) in r²SCAN+rVV10, 0.18 (21%) in optB88-vdW and 0.27 (30%) in RPBE. These are too few for a pass.", "A lower arrangement may exist. A fragment that is no step's reactant has seldom had such a start.", "Of 161 random states and tops on covered faces, a search twice as long from another seed found one lower by over 0.1 eV for 29 (18%), by 1.12 eV at most, and only a higher one for 25. It found one for 1 of the 2 that had none.", "In 14 random cases with no spin in the narrower cells, VASP's r²SCAN+rVV10 gave the saddles' heights over their two ends within 0.008 eV of this program's on average (1.0% of their mean size), and 0.04 eV at worst."], "outcome": "The top is a saddle that was converged on DFT's forces, with a negative curvature along its mode. DFT relaxations from its two sides gave the structures before and after it. Those could stop at 0.05 eV/Å, so either may be a shelf and no true minimum.", "top_above_the_reactants_eV": {"covered": {"rev-vdW-DF2": 1.15, "r²SCAN+rVV10": 1.24, "optB88-vdW": 1.22, "RPBE": 1.25, "range": "0.10 eV, 8% of their mean size (0.09 eV without RPBE)"}, "clean": {"r²SCAN+rVV10": 1.64, "optB88-vdW": 1.54, "RPBE": 1.56}}, "rise_of_the_top_from_the_clean_face_eV": {"RPBE": 0.63, "signs": "agree"}, "rates": {"about": "By transition-state theory, at kT/h over the highest in free energy of the top and the two sides, with no tunnelling, diffusion or count of equivalent paths. Where two fragments meet, a constant is per site, and is to be multiplied by both coverages. The adsorbate's atoms vibrate harmonically on a rigid slab, with imaginary modes and those under 50 cm⁻¹ raised to that, which understates the entropy of what is loosely bound. They leave out the layer's own vibrations and the entropy of its arrangements. The products apart have no energy here, so no rise to them is counted.", "°C": [200, 300, 400], "forward": {"rev-vdW-DF2_zero_point_change_to_the_top_eV": -0.12, "rev-vdW-DF2_prefactor_over_the_top_at_300_°C_per_s": "6.7e+12", "log10_rate_constant_per_s": {"rev-vdW-DF2": [1.8, 3.8, 5.2], "r²SCAN+rVV10": [0.9, 3.0, 4.5], "optB88-vdW": [1.1, 3.2, 4.7], "RPBE": [0.8, 3.0, 4.5], "range": [1.0, 0.8, 0.7], "range_without_RPBE": [0.9, 0.8, 0.7]}}}, "in_rev-vdW-DF2": {"apart": {"Ru(dmpd)2*": "C to 1 Ru (×2); C to 3 Ru", "O*": "O to 3 Ru"}, "along_the_path": {"before": {"eV_against_the_top_on_the_structures_mesh": -0.87, "parting_C13–H15_Å": 1.11, "forming_H15–O38_Å": 2.48, "bonded": "C to 1 Ru (×3); H to 1 Ru; O to 3 Ru"}, "top": {"eV_against_the_top_on_the_structures_mesh": 0.0, "parting_C13–H15_Å": 1.35, "forming_H15–O38_Å": 1.29, "bonded": "C to 1 Ru (×3); H to 1 Ru; O to 2 Ru"}, "after": {"eV_against_the_top_on_the_structures_mesh": -0.42, "parting_C13–H15_Å": 2.04, "forming_H15–O38_Å": 0.99, "bonded": "C to 1 Ru (×3); O to 2 Ru"}}, "at_the_top": {"bonds_to_the_slab_Å": {"C2–Ru(s)": [2.22], "C10–Ru(s)": [2.42], "C13–Ru(s)": [2.27], "H19–Ru(s)": [1.95], "O38–Ru(s)": [2.02, 2.1]}, "own_bonds_Å": {"Ru1–C2": 2.43, "Ru1–C5": 2.19, "C2–C5": 1.44, "C5–C6": 1.5, "Ru1–C10": 2.26, "C5–C10": 1.46, "Ru1–C12": 2.25, "C10–C12": 1.47, "Ru1–C13": 2.25, "C12–C13": 1.44, "C13–H15": 1.35, "C12–C16": 1.51, "C16–H19": 1.14, "Ru1–C20": 2.14, "Ru1–C23": 2.21, "C20–C23": 1.45, "C23–C24": 1.5, "Ru1–C28": 2.16, "C23–C28": 1.42, "Ru1–C30": 2.17, "C28–C30": 1.47, "Ru1–C31": 2.23, "C30–C31": 1.41, "C30–C34": 1.51}, "bader_charge_e": -0.5, "bader_charges_e": {"Ru1": 0.73, "C2": -0.23, "C5": -0.07, "C6": 0.01, "C10": -0.2, "C12": -0.1, "C13": -0.44, "C16": -0.02, "C20": -0.14, "C23": -0.06, "C24": 0.04, "C28": -0.12, "C30": -0.06, "C31": -0.11, "C34": 0.04, "O38": -0.93}, "work_function_eV": {"the_layer_alone": 5.69, "with_it": 3.89}, "wavenumbers_cm-1": "1397i 33 41 55 76 85 94 108 137 159 169 175 179 191 208 226 250 265 278 293 302 320 332 341 351 354 378 397 409 413 421 433 439 447 477 493 525 528 565 578 583 608 745 784 809 816 847 850 854 872 887 902 937 945 956 957 971 973 982 989 997 1003 1004 1013 1035 1039 1084 1176 1183 1223 1274 1278 1297 1323 1326 1341 1352 1358 1364 1369 1383 1390 1408 1411 1419 1428 1430 1437 1438 1451 1466 1474 1484 2460 2664 2884 2939 2940 2959 2968 2971 2994 2994 3013 3028 3030 3039 3042 3042 3045 3047 3054 3103 3114", "to_the_nearest_spectators_Å": ["H14–O(l) 2.43", "H4–O(l) 2.44", "H17–O(l) 2.71"], "structure_Å": "Ru1 0.00 0.00 3.85; C2 -1.13 -1.27 2.11; H3 -1.32 -0.18 2.07; H4 -1.97 -1.86 2.47; C5 0.17 -1.73 2.52; C6 0.31 -3.17 2.92; H7 0.16 -3.86 2.05; H8 -0.48 -3.45 3.63; H9 1.31 -3.40 3.33; C10 1.39 -0.95 2.35; H11 2.30 -1.45 2.68; C12 1.49 0.51 2.24; C13 0.39 1.43 2.15; H14 0.72 2.44 2.45; H15 -0.90 1.73 1.88; C16 2.85 1.07 2.55; H17 3.61 0.32 2.80; H18 2.78 1.82 3.35; H19 3.31 1.73 1.73; C20 1.46 0.30 5.39; H21 1.38 1.27 5.87; H22 2.49 0.05 5.12; C23 0.66 -0.84 5.78; C24 1.26 -2.19 6.05; H25 1.59 -2.24 7.10; H26 2.16 -2.36 5.43; H27 0.55 -3.01 5.88; C28 -0.75 -0.65 5.76; H29 -1.44 -1.49 5.86; C30 -1.20 0.73 5.50; C31 -1.99 0.89 4.35; H32 -2.23 1.89 3.99; H33 -2.65 0.09 4.01; C34 -0.89 1.90 6.40; H35 -0.66 2.81 5.82; H36 -0.08 1.71 7.11; H37 -1.79 2.12 6.99; O38 -1.98 2.35 1.54; Ru(s) -1.10 -1.12 -0.11; Ru(s) 1.59 -1.11 -0.06; Ru(s) 0.30 1.23 -0.10; Ru(s) 2.98 1.24 -0.12; Ru(s) -2.50 1.27 -0.09; Ru(s) -1.18 3.53 -0.01; O(l) 0.21 4.42 1.14; O(l) -3.81 -2.68 1.10; O(l) 5.69 -0.33 1.19"}}, "notes": ["Some of the clean face's values are from a cell of another width."], "run_times": ["a search for a fragment's layers with the learned potential PET-MAD (137 atoms): 3,325 s on 16 vCPUs (AMD EPYC).", "anneals by molecular dynamics, and relaxations with a learned potential, and not DFT (108 atoms): 91 s on one shared H100.", "relaxations with a learned potential, and not DFT (108 atoms): 1 s on one shared H100.", "rev-vdW-DF2 relaxation of a slab in our DFT code, 4 runs (108 atoms): 76 to 169 s each on 16 vCPUs (AMD EPYC).", "rev-vdW-DF2 single point on a slab in our DFT code, with a search for lower electronic states, 4 runs (108 to 146 atoms): 48 to 946 s each on 16 vCPUs (AMD EPYC).", "a search for a fragment's poses with the learned potential PET-MAD (137 atoms): 585 s on 16 vCPUs (AMD EPYC).", "a search for a step's saddles with the learned potential PET-MAD, 3 runs (138 to 146 atoms): 483 to 2,806 s each on 16 vCPUs (AMD EPYC).", "a search for a fragment's poses among spectators with the learned potential PET-MAD (145 atoms): 699 s on 16 vCPUs (Intel Xeon).", "rev-vdW-DF2 search for a saddle and its ends in our DFT code, with the learned potential PET-MAD choosing the steps, 3 runs (146 atoms): 1,579 to 4,516 s each on 16 vCPUs (AMD EPYC).", "r²SCAN+rVV10 single point on a slab in our DFT code, with a search for lower electronic states, 2 runs (108 to 146 atoms): 284 to 747 s each on 16 vCPUs (AMD EPYC, Intel Xeon).", "optB88-vdW single point on a slab in our DFT code, with a search for lower electronic states, 2 runs (108 to 146 atoms): 93 to 170 s each on 16 vCPUs (AMD EPYC).", "RPBE single point on a slab in our DFT code, with a search for lower electronic states, 2 runs (108 to 146 atoms): 75 to 321 s each on 16 vCPUs (AMD EPYC, Intel Xeon).", "rev-vdW-DF2 force constants of an adsorbate by finite differences in our DFT code, 7 runs (146 atoms): 1,354 to 3,832 s each on 16 vCPUs (AMD EPYC, Intel Xeon)."]}